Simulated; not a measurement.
{"formula": "C16H16O14U", "space_group": "P-1", "property": "electric field gradients and quadrupole couplings", "method": {"name": "r²SCAN+rVV10", "program": "dft", "known_error": "In our tests on 74 crystals, 83 quadrupole couplings of various elements lay typically 10% from the measured ones, and within 25% four times in five, though small ones can be far off."}, "notes": ["The gradients are for atoms at rest. Vzz is the tensor's principal value of largest size. A coupling is the size of eQVzz/h, for the isotope's tabulated quadrupole moment Q (Stone, IAEA, INDC(NDS)-0833, 2021). A site's number counts its element's sites in the structure's order. The gradients are calculated with harder PAW data than usual, which can change the gradients at elements other than U by about a tenth.", "Spin–orbit coupling is left out, which can move the gradients at and beside U. In our tests it moved some heavy elements' by next to nothing, and Bi's in Bi₂Se₃ by over half.", "Our tests had no ²H. Where water or a CH₃, NH₃ or NH₄ group turns, a measured coupling is an average, and can be far smaller.", "The remaining notes are on the crystal's structure and ground state.", "The gap in r²SCAN+rVV10 is typically 20 to 30% too narrow, by our tests.", "With spin–orbit coupling a gap in r²SCAN+rVV10 is usually too narrow, so it needn't be nearer the real one than the gap without."], "caution": "Some of these results are doubtful; see the notes after them.", "values": {"sites": {"U": {"Vzz_1e21_V_per_m2": 98.4, "asymmetry": 0.18, "Vzz_axis": "towards a neighbouring O"}, "H1": {"Vzz_1e21_V_per_m2": 2.63, "asymmetry": 0.1, "isotope": "2H", "quadrupole_coupling_size_MHz": 0.182, "highest_NQR_line_MHz": 0.141}, "H2": {"Vzz_1e21_V_per_m2": 3.83, "asymmetry": 0.1, "isotope": "2H", "quadrupole_coupling_size_MHz": 0.265, "highest_NQR_line_MHz": 0.205}, "H3": {"Vzz_1e21_V_per_m2": 2.69, "asymmetry": 0.08, "isotope": "2H", "quadrupole_coupling_size_MHz": 0.186, "highest_NQR_line_MHz": 0.143}, "H4": {"Vzz_1e21_V_per_m2": 2.81, "asymmetry": 0.04, "isotope": "2H", "quadrupole_coupling_size_MHz": 0.194, "highest_NQR_line_MHz": 0.148}, "H5": {"Vzz_1e21_V_per_m2": 3.35, "asymmetry": 0.13, "isotope": "2H", "quadrupole_coupling_size_MHz": 0.231, "highest_NQR_line_MHz": 0.181}, "H6": {"Vzz_1e21_V_per_m2": 3.71, "asymmetry": 0.13, "isotope": "2H", "quadrupole_coupling_size_MHz": 0.256, "highest_NQR_line_MHz": 0.2}, "H7": {"Vzz_1e21_V_per_m2": 3.37, "asymmetry": 0.15, "isotope": "2H", "quadrupole_coupling_size_MHz": 0.233, "highest_NQR_line_MHz": 0.183}, "H8": {"Vzz_1e21_V_per_m2": 1.93, "asymmetry": 0.13, "isotope": "2H", "quadrupole_coupling_size_MHz": 0.133, "highest_NQR_line_MHz": 0.104}, "C1": {"Vzz_1e21_V_per_m2": 3.53, "asymmetry": 0.11}, "C2": {"Vzz_1e21_V_per_m2": 3.61, "asymmetry": 0.31}, "C3": {"Vzz_1e21_V_per_m2": 4.9, "asymmetry": 0.23}, "C4": {"Vzz_1e21_V_per_m2": 3.07, "asymmetry": 0.46}, "C5": {"Vzz_1e21_V_per_m2": 3.77, "asymmetry": 0.09}, "C6": {"Vzz_1e21_V_per_m2": 2.58, "asymmetry": 0.54}, "C7": {"Vzz_1e21_V_per_m2": 4.13, "asymmetry": 0.11}, "C8": {"Vzz_1e21_V_per_m2": 4.58, "asymmetry": 0.59}, "O1": {"Vzz_1e21_V_per_m2": 1.11, "asymmetry": 0.8, "isotope": "17O", "quadrupole_coupling_size_MHz": 0.69, "highest_NQR_line_MHz": 0.189}, "O2": {"Vzz_1e21_V_per_m2": -9.5, "asymmetry": 0.69, "isotope": "17O", "quadrupole_coupling_size_MHz": 5.88, "highest_NQR_line_MHz": 1.64}, "O3": {"Vzz_1e21_V_per_m2": -14.0, "asymmetry": 0.3, "isotope": "17O", "quadrupole_coupling_size_MHz": 8.68, "highest_NQR_line_MHz": 2.56}, "O4": {"Vzz_1e21_V_per_m2": 8.48, "asymmetry": 0.99, "isotope": "17O", "quadrupole_coupling_size_MHz": 5.25, "highest_NQR_line_MHz": 1.39}, "O5": {"Vzz_1e21_V_per_m2": -13.2, "asymmetry": 0.83, "isotope": "17O", "quadrupole_coupling_size_MHz": 8.17, "highest_NQR_line_MHz": 2.22}, "O6": {"Vzz_1e21_V_per_m2": -14.2, "asymmetry": 0.62, "isotope": "17O", "quadrupole_coupling_size_MHz": 8.8, "highest_NQR_line_MHz": 2.48}, "O7": {"Vzz_1e21_V_per_m2": 12.3, "asymmetry": 0.19, "isotope": "17O", "quadrupole_coupling_size_MHz": 7.59, "highest_NQR_line_MHz": 2.26}}}, "structure": {"cell": {"a": 5.46, "b": 6.449, "c": 13.662, "alpha": 98.72, "beta": 91.72, "gamma": 113}, "sites": [["U", "1a", 0, 0, 0], ["H", "2i", 0.0936, 0.9594, 0.3322], ["H", "2i", 0.14, 0.6449, 0.2033], ["H", "2i", 0.2379, 0.8076, 0.4126], ["H", "2i", 0.3985, 0.5995, 0.5124], ["H", "2i", 0.4278, 0.8293, 0.1956], ["H", "2i", 0.3936, 0.7396, 1.0043], ["H", "2i", 0.4575, 0.6452, 0.9005], ["H", "2i", 0.4444, 0.6102, 0.2925], ["C", "2i", 0.0145, 0.9455, 0.6319], ["C", "2i", 0.0533, 0.9393, 0.5306], ["C", "2i", 0.0848, 0.8696, 0.7986], ["C", "2i", 0.1154, 0.8324, 0.6898], ["C", "2i", 0.1988, 0.8157, 0.4899], ["C", "2i", 0.2524, 0.7029, 0.6472], ["C", "2i", 0.2945, 0.699, 0.547], ["C", "2i", 0.3336, 0.5616, 0.7057], ["O", "2i", 0.0882, 0.7828, 0.0384], ["O", "2i", 0.1422, 0.2131, 0.1701], ["O", "2i", 0.2532, 0.5272, 0.7877], ["O", "2i", 0.2843, 0.0028, 0.8595], ["O", "2i", 0.3102, 0.7425, 0.2411], ["O", "2i", 0.4621, 0.2748, 0.0322], ["O", "2i", 0.4882, 0.4722, 0.6619]], "relaxed_in": "r²SCAN+rVV10", "starting_structure": "a measured one from the Crystallography Open Database"}, "ground_state": {"method": "r²SCAN+rVV10", "program": "dft", "energy_above_hull_meV_per_atom": 121, "magnetic_order": "none"}, "notes_on_the_results": {"notes": ["Where the asymmetry is near 1, Vzz's sign and axis say little."]}, "run_times": {"this_property": ["r²SCAN+rVV10 single point with electric field gradients (47 atoms, 112 k-points, 800 eV cutoff): 1.8 min on 16 vCPUs (AMD EPYC)."]}}